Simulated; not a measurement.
{"formula": "NiPt(NH3)4(C2O4)2·4H2O", "space_group": "I222", "property": "Bader charges", "method": {"name": "r²SCAN+U+rVV10 (U = 2.4 eV on Ni), with Bader's analysis of the density", "program": "our DFT code", "known_error": "In our tests on over 100 crystals, our DFT code's and VASP's mean charges of an element differed by 0.01 e in the median, and by about 0.3 e at most, in perchlorates, where our DFT code's match a calculation with all the electrons."}, "notes": ["Sites are numbered by element in the order of the structure's list, and are given only where an element's atoms differ by 0.05 e or more.", "A Bader charge is not an oxidation state: in a salt it's usually smaller, and in an alloy it also counts how the atoms share the space.", "Our own script averages the atoms' charges, and gives any maximum of the density on a bond between two like atoms of a non-metal or metalloid to those atoms.", "The values leave out spin–orbit coupling.", "The remaining notes are on the crystal's structure and ground state.", "In our tests on oxides of divalent Mn or Ni, the gap in r²SCAN with a U was mostly too narrow, by up to 1.8 eV.", "With spin–orbit coupling a gap in r²SCAN+U+rVV10 is usually too narrow, so it needn't be nearer the real one than the gap without.", "r²SCAN+U+rVV10 can choose the wrong magnetic order, or give one to a crystal that really has none."], "caution": "The crystal's structure or ground state is in some doubt; see the notes after the results.", "structure": {"cell": {"a": 7.075, "b": 7.098, "c": 14.968}, "sites": [["N", "8k", 0.2081, 0.0018, 0.5954], ["H", "8k", 0.0038, 0.3898, 0.6881], ["H", "8k", 0.14, 0.4988, 0.4456], ["H", "8k", 0.1502, 0.0127, 0.6578], ["H", "8k", 0.2019, 0.3861, 0.0887], ["H", "8k", 0.2099, 0.3829, 0.9055], ["Ni", "2a", 0, 0, 0], ["Pt", "2c", 0, 0, 0.5], ["C", "8k", 0.0041, 0.1098, 0.8206], ["O", "4e", 0.283, 0, 0], ["O", "4j", 0, 0.5, 0.3516], ["O", "8k", 0.0025, 0.1896, 0.8965], ["O", "8k", 0.0121, 0.1883, 0.7468]], "relaxed_in": "r²SCAN+U+rVV10 (U = 2.4 eV on Ni)", "starting_structure": "a calculated one from the Open Quantum Materials Database"}, "values": {"mean_charges_e": {"N": -1.12, "H": 0.53, "Ni": 1.4, "Pt": 0.71, "C": 1.74, "O": -1.27}, "charges_of_unlike_sites_e": {"H1": 0.65, "H2": 0.65, "H3": 0.46, "H4": 0.45, "H5": 0.45}, "mean_basin_volumes_Å3": {"N": 14.9, "H": 2.5, "Ni": 8.7, "Pt": 24.5, "C": 5.3, "O": 17.4}}, "ground_state": {"method": "r²SCAN+U+rVV10", "program": "our DFT code", "energy_above_hull_meV_per_atom": 47, "magnetic_order": "ferromagnetic", "kind_of_order_is_decided_in_this_method": false}, "notes_on_the_results": {"notes": ["The remaining notes are on the crystal's structure and ground state.", "The magnetic order is undecided, since the lowest states are too close to rank with confidence. The spins lie 7.1 Å or more apart and hardly couple, so they would be paramagnetic at all but the lowest temperatures."]}, "run_times": {"this_property": ["Our DFT code, r²SCAN+U+rVV10 single point with Bader charges (42 atoms, 128 k-points, spin-polarised): 1.9 min on 16 vCPUs (Intel Xeon)."]}}